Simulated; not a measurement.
{"formula": "SrZnGa2Ge", "space_group": "Imm2", "property": "Bader charges", "method": {"name": "r²SCAN, with Bader's analysis of the density", "program": "our DFT code", "known_error": "In our tests on over 100 crystals, our DFT code's and VASP's mean charges of an element differed by 0.01 e in the median, and by about 0.3 e at most, in perchlorates, where our DFT code's match a calculation with all the electrons."}, "notes": ["Sites are numbered by element in the order of the structure's list, and are given only where an element's atoms differ by 0.05 e or more.", "A Bader charge is not an oxidation state: in a salt it's usually smaller, and in an alloy it also counts how the atoms share the space.", "Our own script averages the atoms' charges, and gives any maximum of the density on a bond between two like atoms of a non-metal or metalloid to those atoms.", "Electrons between the atoms, as in an electride, count as an atom's unless the density has a maximum there."], "values": {"mean_charges_e": {"Sr": 1.39, "Zn": -0.04, "Ga": -0.24, "Ge": -0.87}, "charges_of_unlike_sites_e": {"Ga1": -0.39, "Ga2": -0.09}, "mean_basin_volumes_Å3": {"Sr": 19.2, "Zn": 18.0, "Ga": 20.5, "Ge": 25.2}}, "structure": {"cell": {"a": 4.461, "b": 4.392, "c": 10.545}, "sites": [["Sr", "2a", 0, 0, 0], ["Zn", "2b", 0, 0.5, 0.2483], ["Ga", "2a", 0, 0, 0.6242], ["Ga", "2b", 0, 0.5, 0.7511], ["Ge", "2a", 0, 0, 0.3859]], "relaxed_in": "r²SCAN", "starting_structure": "a calculated one from the Alexandria database"}, "ground_state": {"method": "r²SCAN", "program": "our DFT code", "energy_above_hull_meV_per_atom": 22, "magnetic_order": "none"}, "run_times": {"this_property": ["Our DFT code, r²SCAN single point with Bader charges (5 atoms, 864 k-points): 33 s on 4 vCPUs (AMD EPYC)."]}}